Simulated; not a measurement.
{"formula": "MgFe2O4", "space_group": "Imma", "property": "the optical frequencies, with the atoms that move in each", "method": {"name": "lattice dynamics at Γ, starting from the crystal as relaxed in RPBE", "program": "our DFT code", "run_in": "RPBE", "as_run": ["Our DFT code calculated the vibrations at Γ by perturbation theory in RPBE, for the relaxed crystal, in its magnetic order."], "in_general": "The harmonic frequencies at the zone centre of the primitive cell are calculated in the ground state's own method and magnetic order, for a metal or an insulator. They leave out the longitudinal shift, anharmonicity and the rest of the zone, so they can't show that a crystal is stable. Against 15 or more crystals' measurements, r²SCAN's and HSE06's highest frequency was typically 2 or 3% off, more if soft. Our DFT code gives the force constants, or VASP the forces on displaced atoms, from which our own scripts take them. The scripts impose the crystal's symmetry and the acoustic sum rule, and find the modes.", "caveats": ["The ground state's runs didn't search the filling of the open d or f shell, so a state of lower energy, perhaps with a gap, may have been missed.", "The real crystal is a cubic spinel that is mostly inverse, with Mg and Fe mixed on the octahedral sites. This is an ordered model of the wholly inverse one, in Imma, whose a and b axes lie at 45° to the cube's."]}, "notes": ["Our DFT code calculated the vibrations at Γ by perturbation theory in RPBE, for the relaxed crystal, in its magnetic order."], "values": {"lowest_optical_vibration_at_Γ_in_cm⁻¹": 77, "highest_vibration_at_Γ_without_the_longitudinal_shift_in_cm⁻¹": 590}, "structure": {"cell": {"a": 5.99, "b": 6.05, "c": 8.447}, "sites": [["Mg", "4a", 0, 0, 0], ["Fe", "4c", 0.25, 0.25, 0.25], ["Fe", "4e", 0, 0.25, 0.62], ["O", "8h", 0, 0.0107, 0.2511], ["O", "8i", 0.2421, 0.25, 0.0142]], "relaxed_in": "RPBE", "starting_structure": "a guess, made by putting its elements into the structure of NiFe2O4 from the Materials Project"}, "notes_on_the_results": {"notes": ["Optical vibrations at Γ in cm⁻¹, each with the element that has the largest share of its kinetic energy: 77 (95% Fe), 85 (77% Fe), 162 (84% Fe), 167 (56% Mg), 192 (77% Fe), 195 (77% Fe), 196 (77% Fe), 206 (72% Fe), 223 (46% Fe), 238 (56% Mg), 242 (63% Fe), 244 (70% O), 247 (100% O), 276 (100% O), 285 (100% O), 302 (100% O), 313 (100% O), 327 (58% O), 328 (56% O), 345 (64% O), 358 (70% O), 364 (56% Mg), 368 (45% O), 389 (48% Fe), 394 (53% Mg), 412 (83% O), 420 (80% O), 423 (81% O), 439 (64% Mg), 446 (96% O), 456 (79% O), 462 (85% O), 466 (84% O), 481 (87% O), 497 (96% O), 504 (96% O), 521 (94% O), 588 (99% O), 590 (100% O).", "Each element's frequency in cm⁻¹, if one of its atoms moved in every primitive cell, all in step, with the other atoms held, as a root mean square over sites and directions: Mg 324, Fe 245 and O 398. The root mean square of all the frequencies at Γ, with the three acoustic ones as zero, is 350 cm⁻¹."]}, "run_times": {"this_calculation": ["Our DFT code, RPBE DFPT Γ-point phonons with their ground state (14 atoms, 576 k-points, spin-polarised): 47 min on 16 vCPUs (Intel Xeon)."]}}